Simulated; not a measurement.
{"formula": "Y4AsTe2Se", "space_group": "P2/m", "property": "Bader charges", "method": {"name": "r²SCAN+rVV10, with Bader's analysis of the density", "program": "our DFT code", "known_error": "In our tests on over 100 crystals, our DFT code's and VASP's mean charges of an element differed by 0.01 e in the median, and by about 0.3 e at most, in perchlorates, where our DFT code's match a calculation with all the electrons."}, "notes": ["A Bader charge is not an oxidation state: in a salt it's usually smaller, and in an alloy it also counts how the atoms share the space.", "Our own script averages the atoms' charges, and gives any maximum of the density on a bond between two like atoms of a non-metal or metalloid to those atoms.", "Electrons between the atoms, as in an electride, count as an atom's unless the density has a maximum there.", "The values leave out spin–orbit coupling."], "structure": {"cell": {"a": 7.226, "b": 4.181, "c": 7.419, "beta": 109.01}, "sites": [["Y", "2m", 0.255, 0, 0.7829], ["Y", "2n", 0.2332, 0.5, 0.216], ["As", "1a", 0, 0, 0], ["Te", "1f", 0, 0.5, 0.5], ["Te", "1g", 0.5, 0, 0.5], ["Se", "1e", 0.5, 0.5, 0]], "relaxed_in": "r²SCAN+rVV10", "starting_structure": "a calculated one from the Alexandria database"}, "values": {"mean_charges_e": {"Y": 1.69, "As": -2.12, "Te": -1.46, "Se": -1.7}, "mean_basin_volumes_Å3": {"Y": 16.5, "As": 33.7, "Te": 40.0, "Se": 32.1}}, "ground_state": {"method": "r²SCAN+rVV10", "program": "our DFT code", "energy_above_hull_meV_per_atom": 18, "magnetic_order": "none"}, "run_times": {"this_property": ["Our DFT code, r²SCAN+rVV10 single point with Bader charges (8 atoms, 420 k-points): 17 s on 16 vCPUs (AMD EPYC)."]}}